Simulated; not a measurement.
{"formula": "CrPO4", "space_group": "Cmcm", "property": "relaxed structure and formation energy", "method": {"name": "r²SCAN+U (U = 1 eV on Cr)", "program": "dft", "known_error": "On oxides and halides with a U in our tests, it missed measured formation enthalpies by 0.03 eV per atom and volumes by 1% on average. Its competing phases and elements may have used one too. Put on one zero, their energies agreed within 0.13 meV per atom in nine of ten, but about one magnetic run in fifty ended in another state."}, "notes": ["A learned potential took the relaxation's first steps, and DFT finished it. No distortion of lower symmetry was looked for, except any that an order of spins or orbitals brings, so the crystal may be unstable against one.", "The hull is built from a list of measured and predicted phases of these elements, in the same method. Most of those were relaxed by a learned potential and then loosely by DFT, which in a few left the potential's cell as it was.", "The energies of the metals with a U, and of O₂, F₂ and Cl₂, each have a shift that is fitted to measured formation enthalpies.", "A label such as O1 counts that element's sites, in the structure's order.", "The formation energy is relative to Cr's fitted energy, black P (measured enthalpies usually start from red P or else from white P, which lies higher) and O₂'s fitted energy.", "In our tests on oxides, the gap in r²SCAN with a U missed measured ones by 0.5 eV on average, and was about as often too wide as too narrow.", "r²SCAN+U can choose the wrong magnetic order, or give one to a crystal that really has none."], "structure": {"cell": {"a": 5.184, "b": 7.79, "c": 6.134}, "sites": [["Cr", "4a", 0, 0, 0], ["P", "4c", 0, 0.3496, 0.25], ["O", "8f", 0, 0.2459, 0.0429], ["O", "8g", 0.2454, 0.4697, 0.25]], "relaxed_in": "r²SCAN+U (U = 1 eV on Cr)", "before_relaxation": {"source": "a calculated one from the Materials Project", "space_group": "Cmcm", "cell": {"a": 5.165, "b": 7.781, "c": 6.143}, "sites": [["Cr", "4a", 0, 0, 0], ["P", "4c", 0, 0.3494, 0.25], ["O", "8f", 0, 0.2457, 0.0437], ["O", "8g", 0.2457, 0.4694, 0.25]]}}, "values": {"formation_energy_eV_per_atom": -2.466, "energy_above_hull_meV_per_atom": 0, "band_gap_eV": 2.48, "gap_is_direct": false, "least_direct_gap_eV": 2.92, "density_g_per_cm3": 3.94, "volume_Å3_per_atom": 10.32, "magnetic_order": "antiferromagnetic", "kind_of_order_is_decided_in_this_method": true, "net_moment_μB_per_formula_unit": 0.0, "dimensions_of_bonding": 3, "is_polar": false, "nearest_neighbours_Å": {"P–O": 1.51, "Cr–O": 1.93}, "neighbours": {"Cr": "6 O (2 at 1.93 and 4 at 2.04 Å) [CrO₆ octahedron, angles 81 to 99°]", "P": "4 O (2 at 1.51 and 2 at 1.58 Å)", "O1": "1 P at 1.51 Å and 1 Cr at 1.93 Å (P–O–Cr 130°)", "O2": "1 P at 1.58 Å and 2 Cr at 2.04 Å"}, "shortest_distances_of_other_pairs_Å": {"Cr–Cr": 3.07}, "lowest_mixture_of_other_formulas": [{"formula": "Cr2P4O13", "space_group": "P2_1/c", "share_of_atoms": 0.792, "formation_energy_eV_per_atom": -2.445, "structure_is_from": "the Materials Project"}, {"formula": "Cr2O3", "space_group": "R-3c", "share_of_atoms": 0.208, "formation_energy_eV_per_atom": -2.375, "structure_is_from": "the Materials Project"}], "energy_above_that_mixture_meV_per_atom": -36}, "measured": ["The measured magnetic order is antiferromagnetic, in a spiral pattern (Attfield et al., Journal of Solid State Chemistry, 1985).", "The measured ordered moment of its Cr atoms is 2.55 ± 0.1 μB, at 5 K, by neutron diffraction, on a powder (Attfield et al., Journal of Solid State Chemistry, 1985).", "A real order can be non-collinear, or repeat over a longer distance than any of the few arrangements that are calculated.", "An ordered moment that is measured by neutrons includes the orbital part, and in an antiferromagnet is lowered by zero-point fluctuations of the spins, while a calculated one is the spin within a sphere.", "Measured on CrPO4 (Imma): volume 11.74 Å³/atom (diffraction)."], "notes_on_the_results": {"notes": ["Through its 6 O, Cr shares edges with 2 Cr, and corners with 6 P. Through its 4 O, P shares corners with 6 Cr.", "Another structure of this formula, a measured one (COD 1544344) in space group Imma, lies 3 meV per atom below the crystal, which counts as a tie, and its volume is about 15% larger.", "The relaxed crystal is itself among the listed phases, one from the Materials Project, and the Materials Project or the COD lists a sample in its space group.", "Occupations of the d shells' natural orbitals, out of 1 for each spin, with U = 1 eV on Cr: Cr, majority 0.98 × 3, 0.29, 0.26 and minority 0.24, 0.20, 0.09 × 2, 0.05.", "The band gap is indirect, from the zone-boundary point k = (0, 1, 0.5) to a point near k = (0.49, 0.03, 0.5). The least direct gap lies at a point near k = (0.66, 0.02, 0.5). Here k is in the reciprocal axes of the conventional cell."]}, "run_times": {"relaxation_and_ground_state": ["r²SCAN+U single point, 13 runs: from 4 s (12 atoms, 96 k-points, light settings) to 53 s (12 atoms, 320 k-points, spin-polarised) on 4 vCPUs, summing to 2.5 min.", "r²SCAN+U single point, 4 runs (spin-polarised): from 5 s (24 atoms, 64 k-points, light settings) to 10 s (12 atoms, 320 k-points) on 16 vCPUs, summing to 28 s.", "r²SCAN+U relaxation (12 atoms, 72 k-points, spin-polarised, 7 steps): 25 s on 4 vCPUs (Intel Xeon Platinum 8488C).", "r²SCAN+U relaxation (12 atoms, 320 k-points, spin-polarised, 6 steps): 4 s on one H100 GPU.", "r²SCAN+U single point with band energies (12 atoms, 320 k-points, bands at 162 k-points, spin-polarised): 3 s on one H100 GPU.", "r²SCAN+U single point with band energies, 2 runs (12 atoms, 320 k-points, spin-polarised): 18 s (bands at 30 k-points) and 24 s (bands at 45 k-points) on 4 vCPUs.", "Together these used 22 vCPU-minutes and 7 s of an H100."]}}